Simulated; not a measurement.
{"title": "The residual resistivity of amorphous Ru80Al20", "composition, at.%": {"Ru": 80.0, "Al": 20.0}, "series": ["The residual resistivity of amorphous Ru–Al"], "method": "The Kubo–Greenwood formula, summed by our own script on the levels and velocities of plane-wave PAW DFT in VASP 6.6.1, in r²SCAN, PBEsol and LDA, all on structures that PBEsol relaxed at 400 eV on 2×2×2 k-points. Each method has one self-consistent run on each cell, on 8 other inequivalent k-points, at 400 eV, with a Gaussian smearing of 0.1 eV and the PBE PAW datasets Al and Ru. The runs have no spin, and no moments were tried. A periodic cell conducts perfectly by itself, so each one's conductivity, as a mean over directions, was summed with an added scattering rate η of 0.1 to 0.5 eV (a Lorentzian's half width), and fitted to 1/(ρ + aη) + cη. The result is the cells' mean ρ, and the extrapolation is our own. The atoms are at rest, so it leaves out phonons, as well as grain boundaries, surfaces, spin–orbit coupling and localisation beyond the cell.", "structures found by": "Three glasses of 140 atoms in a cube were quenched on the learned potential PET-MAD-XS, which has no spin, with every mass set to 40 u. Each random packing was held at 4200 K for 4 ps, cooled to 1260 K at a fixed volume, in 5 or 20 ps, and then further at zero pressure. The learned potential PET-MAD relaxed its atoms, and PBEsol then relaxed those and its volume. That is a far faster quench than any real one, and a deposited film may be less dense, differently ordered, partly crystalline or of several phases.", "our tests": "We haven't tested the size of the glass's cell, or the speed of its quench.", "lab check": "This method missed its lab check on glasses. r²SCAN (or PBEsol, for one with moments) was off by a factor of 1.5 on average, where our limit for passing is 1.35, against the measured resistivities of 14 amorphous alloys of transition metals with Si, Al or N. It was too low for 12 of them, and sevenfold too low for the richest in Si. It also put two of Ti with Si in the wrong order, among three pairs that differ only in composition. All were of two elements, only one had N, and none had Cu, Ru, Rh, Ir, B, C, O or two transition metals.", "doubts": ["Some of these results are doubtful; see the notes after them."], "results": {"r²SCAN": {"the residual resistivity, in µΩ·cm": 124, "the same from each cell alone, µΩ·cm": [121, 125, 126], "the same from η of 0.2 to 0.6 eV, µΩ·cm": 122, "states at the Fermi level, per eV and atom": 0.84}, "PBEsol": {"the residual resistivity, in µΩ·cm": 120, "the same from each cell alone, µΩ·cm": [118, 121, 122], "the same from η of 0.2 to 0.6 eV, µΩ·cm": 119, "states at the Fermi level, per eV and atom": 0.9}, "LDA": {"the residual resistivity, in µΩ·cm": 119, "the same from each cell alone, µΩ·cm": [117, 120, 122], "the same from η of 0.2 to 0.6 eV, µΩ·cm": 118, "states at the Fermi level, per eV and atom": 0.9}}, "the methods' range, as % of their mean": 4, "the relaxed cells, in PBEsol": {"density, g/cm³": 10.4, "shortest and typical distance from an atom of the first element to the nearest of the second, Å": {"Al–Al": [2.51, 2.73], "Al–Ru": [2.4, 2.49], "Ru–Ru": [2.32, 2.5]}}, "the first cell": {"vectors, Å": [[12.454, 0.0, 0.0], [0.0, 12.454, 0.0], [0.0, 0.0, 12.454]], "atoms, Å": [["Al", 2.21, 11.06, 2.47], ["Al", 5.86, 0.72, 3.83], ["Al", 3.22, 0.88, 9.27], ["Al", 0.05, 12.4, 0.19], ["Al", 7.95, 0.49, 7.7], ["Al", 11.19, 2.22, 8.19], ["Al", 10.16, 9.85, 2.45], ["Al", 10.64, 6.46, 5.94], ["Al", 0.25, 6.66, 3.11], ["Al", 7.14, 3.41, 3.17], ["Al", 2.12, 8.87, 7.0], ["Al", 2.23, 11.29, 11.15], ["Al", 0.12, 2.88, 0.13], ["Al", 0.99, 5.41, 0.88], ["Al", 9.47, 2.29, 3.85], ["Al", 5.86, 9.11, 1.69], ["Al", 3.82, 2.15, 11.73], ["Al", 2.44, 11.5, 6.92], ["Al", 4.62, 4.01, 2.8], ["Al", 6.57, 5.97, 1.75], ["Al", 9.62, 11.46, 10.63], ["Al", 6.48, 5.22, 9.05], ["Al", 7.1, 9.33, 6.39], ["Al", 2.59, 3.03, 1.42], ["Al", 9.87, 11.43, 6.26], ["Al", 0.08, 5.06, 7.8], ["Al", 11.38, 1.14, 10.54], ["Al", 9.62, 12.03, 0.98], ["Ru", 2.49, 4.0, 6.38], ["Ru", 0.14, 8.01, 5.43], ["Ru", 0.2, 6.12, 10.05], ["Ru", 5.96, 9.82, 11.62], ["Ru", 2.99, 0.27, 0.79], ["Ru", 10.71, 9.77, 12.28], ["Ru", 0.1, 3.65, 2.58], ["Ru", 8.32, 9.19, 10.51], ["Ru", 10.89, 5.58, 1.77], ["Ru", 1.47, 2.44, 8.26], ["Ru", 8.46, 5.63, 7.44], ["Ru", 1.49, 1.39, 11.02], ["Ru", 8.81, 9.77, 4.62], ["Ru", 4.19, 2.67, 7.76], ["Ru", 9.79, 12.22, 3.72], ["Ru", 4.64, 12.0, 11.24], ["Ru", 1.59, 10.0, 9.08], ["Ru", 10.71, 12.23, 8.46], ["Ru", 0.41, 8.61, 10.76], ["Ru", 7.65, 11.2, 2.69], ["Ru", 11.58, 10.34, 4.79], ["Ru", 0.2, 2.81, 6.09], ["Ru", 2.34, 5.17, 3.01], ["Ru", 6.26, 1.65, 11.18], ["Ru", 6.74, 12.13, 0.39], ["Ru", 2.22, 7.88, 1.59], ["Ru", 0.57, 5.2, 5.08], ["Ru", 10.49, 7.56, 11.11], ["Ru", 10.74, 4.45, 4.0], ["Ru", 10.18, 3.11, 11.61], ["Ru", 1.83, 9.93, 4.82], ["Ru", 4.93, 11.52, 2.1], ["Ru", 1.04, 1.23, 2.12], ["Ru", 8.53, 4.36, 5.26], ["Ru", 3.66, 8.82, 10.7], ["Ru", 12.23, 11.16, 10.52], ["Ru", 0.79, 0.08, 8.58], ["Ru", 2.73, 1.38, 6.01], ["Ru", 7.18, 11.78, 10.37], ["Ru", 2.14, 6.96, 11.76], ["Ru", 12.18, 0.23, 6.25], ["Ru", 2.4, 7.4, 4.32], ["Ru", 7.27, 2.14, 5.35], ["Ru", 4.41, 8.15, 8.12], ["Ru", 4.52, 3.03, 5.08], ["Ru", 8.73, 5.81, 3.03], ["Ru", 8.55, 10.52, 8.25], ["Ru", 4.67, 7.47, 0.13], ["Ru", 4.25, 8.81, 5.72], ["Ru", 4.61, 3.73, 10.03], ["Ru", 8.22, 9.96, 0.59], ["Ru", 0.91, 9.98, 0.52], ["Ru", 5.85, 7.76, 4.22], ["Ru", 12.38, 3.48, 10.1], ["Ru", 6.25, 4.12, 6.75], ["Ru", 4.07, 6.12, 10.43], ["Ru", 5.12, 1.67, 1.43], ["Ru", 1.27, 12.34, 4.38], ["Ru", 9.89, 1.49, 6.11], ["Ru", 10.0, 4.34, 9.34], ["Ru", 6.72, 3.47, 0.67], ["Ru", 8.83, 5.46, 0.21], ["Ru", 12.29, 10.37, 7.28], ["Ru", 2.13, 4.22, 11.43], ["Ru", 9.24, 3.52, 1.67], ["Ru", 10.22, 8.86, 6.72], ["Ru", 5.27, 10.94, 6.86], ["Ru", 10.35, 6.82, 8.63], ["Ru", 12.41, 7.84, 8.01], ["Ru", 3.86, 10.78, 9.01], ["Ru", 7.95, 8.33, 2.8], ["Ru", 11.32, 5.23, 11.82], ["Ru", 6.13, 7.65, 10.11], ["Ru", 9.65, 7.66, 1.11], ["Ru", 4.34, 6.69, 2.63], ["Ru", 6.24, 9.84, 9.02], ["Ru", 6.34, 5.37, 4.37], ["Ru", 3.88, 11.53, 4.78], ["Ru", 8.0, 7.94, 8.22], ["Ru", 2.04, 6.45, 6.82], ["Ru", 10.86, 1.6, 1.58], ["Ru", 8.23, 7.18, 5.22], ["Ru", 8.39, 6.31, 10.26], ["Ru", 7.87, 3.69, 10.78], ["Ru", 3.43, 1.12, 3.35], ["Ru", 5.55, 0.23, 8.79], ["Ru", 7.38, 7.63, 12.42], ["Ru", 2.25, 4.7, 9.06], ["Ru", 6.14, 6.75, 6.69], ["Ru", 10.66, 9.41, 9.24], ["Ru", 2.19, 7.44, 9.23], ["Ru", 6.22, 5.45, 11.67], ["Ru", 7.82, 1.2, 2.34], ["Ru", 4.09, 4.93, 0.51], ["Ru", 7.57, 12.0, 5.45], ["Ru", 8.79, 1.43, 9.9], ["Ru", 3.81, 9.24, 3.21], ["Ru", 11.85, 1.57, 4.02], ["Ru", 8.52, 3.07, 7.59], ["Ru", 8.42, 1.71, 0.03], ["Ru", 10.64, 4.15, 6.65], ["Ru", 10.45, 7.7, 3.72], ["Ru", 6.05, 10.27, 4.25], ["Ru", 12.19, 7.73, 0.66], ["Ru", 1.93, 2.91, 4.09], ["Ru", 5.32, 0.88, 6.37], ["Ru", 4.24, 5.46, 7.8], ["Ru", 3.99, 5.72, 5.18], ["Ru", 3.58, 9.99, 0.54], ["Ru", 11.96, 11.62, 2.49], ["Ru", 0.28, 9.2, 2.88], ["Ru", 6.53, 2.51, 8.78]]}, "notes_on_the_results": {"doubts": ["A glass began to crystallise in its first quench, and was cooled again faster.", "A glass has some crystalline order, by its bonds' orientations or its Bragg peaks."]}, "run_times": ["melting and quenching, on the learned potential PET-MAD-XS, 3 runs (140 atoms): 1,322 to 1,643 s each on 4 vCPUs (AMD EPYC).", "relaxations with the learned potential PET-MAD, and not DFT, 3 runs (140 atoms): 33 to 55 s each on 4 vCPUs (Intel Xeon).", "PBEsol relaxation, in VASP, 4 runs (140 atoms): 403 to 2,159 s each on 32 vCPUs (AMD EPYC, Intel Xeon).", "r²SCAN single point with optical matrix elements, in VASP, 3 runs (140 atoms): 1,124 to 2,540 s each on 32 vCPUs (AMD EPYC, Intel Xeon).", "PBEsol single point with optical matrix elements, in VASP, 3 runs (140 atoms): 645 to 1,377 s each on 32 vCPUs (AMD EPYC, Intel Xeon).", "LDA single point with optical matrix elements, in VASP, 3 runs (140 atoms): 901 to 1,443 s each on 32 vCPUs (AMD EPYC)."]}